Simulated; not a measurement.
{"formula": "SmCr2Si2", "space_group": "I4/mmm", "property": "magnetic ground state among collinear orders", "method": {"name": "r²SCAN", "program": "our DFT code", "known_error": "On metals of V to Ni other than oxides and halides in our tests, it told rightly whether a magnet has a net moment or is an antiferromagnet in 82 of 96, made strong magnets' net moments 14% too large on average, and gave moments to 13 of 22 that have no magnetic order. Its competing phases and elements may have used one too. Put on one zero, their energies agreed within 0.13 meV per atom in nine of ten, but about one magnetic run in fifty ended in another state."}, "notes": ["The moments are spins alone, and a site's is that within a sphere whose radius is about 0.4 of its atom's shortest bond.", "Sm is calculated as trivalent, with its 4f electrons held in the core, so their moment and levels are left out. Its PAW file is pslibrary's, regenerated with an added f projector that was set by agreement with VASP.", "r²SCAN can give a metal moments that are too large, or that the real one lacks, and can choose the wrong order.", "r²SCAN's large moments on Cr made several metals' volumes over 5% too large in our tests."], "caution": "Some of these results are doubtful; see the notes after them.", "values": {"magnetic_order_without_4f_moments": "antiferromagnetic", "kind_of_order_is_decided_in_this_method": true, "net_moment_without_4f_moments_μB_per_formula_unit": 0.0, "site_moments_without_4f_moments_μB": {"Cr": [2.98, -2.98]}, "list_of_orders": [{"order": "the ground state's order (spins opposed in all of the Cr–Cr pairs at 2.89 Å and all at 5.34 Å)", "energy_meV_per_magnetic_atom": -304}, {"order": "spins opposed in all of the Cr–Cr pairs at 2.89 Å and none at 5.34 Å", "energy_meV_per_magnetic_atom": -141}, {"order": "spins opposed in half of the Cr–Cr pairs at 2.89 Å and none at 5.34 Å", "energy_meV_per_magnetic_atom": -91}, {"order": "spins opposed in half of the Cr–Cr pairs at 2.89 Å and half at 5.34 Å", "energy_meV_per_magnetic_atom": -42}, {"order": "parallel spins", "energy_meV_per_magnetic_atom": 0}]}, "structure": {"cell": {"a": 4.039, "c": 10.737}, "sites": [["Sm", "2a", 0, 0, 0], ["Cr", "4d", 0, 0.5, 0.25], ["Si", "4e", 0, 0, 0.3875]], "relaxed_in": "r²SCAN", "starting_structure": "a calculated one from the Materials Project"}, "ground_state": {"method": "r²SCAN", "program": "our DFT code", "energy_above_hull_meV_per_atom": 0}, "notes_on_the_results": {"notes": ["By their coarse meshes of k-points, the list's energies can be several meV off.", "Spins are opposed in all of the Cr–Cr pairs at 2.86 Å and in none at 4.04 Å. The spins form alternating (101) layers, 1.9 Å apart.", "This is the lowest state found from nine collinear starts. The list's distances and energies, per Cr, are from rougher runs with fewer k-points, on the structure relaxed from parallel spins. With the two compared states relaxed and with the full k-points, this state lies 322 meV per Cr below parallel spins. The list leaves out further states, from −36 up."]}}